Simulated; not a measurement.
{"formula": "CsIr(SO4)2", "space_group": "C2/m", "property": "band gap", "method": {"name": "HSE06, without phonons or spin–orbit coupling, but for the values that name the coupling", "program": "dft", "known_error": "We have no test on such crystals, and in our tests on nine compounds of Pd, Pt or Ir without moments, none an oxide, fluoride or chloride, HSE06 missed the measured gap by 0.3 eV on average, either way."}, "notes": ["If this gap lies between the filled and the empty d levels of Ir, excitations within that shell can absorb light far below it.", "HSE06's band edges were sought on its k-mesh, at points where the ground state's bands lie at or near their edges, and where its own levels pointed to a narrower gap. So a place that symmetry doesn't fix is usually taken from those bands, and is only rough.", "The change that spin–orbit coupling makes to the gap is from HSE06 made self-consistent with it.", "Coordinates of k are in the reciprocal axes of the conventional cell."], "values": {"band_gap_eV": 3.66, "gap_type": "indirect, but nearly direct", "valence_top_at": "zone-boundary point k = (0.5, 0.5, −0.5)", "conduction_bottom_at": "zone-boundary point k = (0.5, 0.5, 0)", "least_direct_gap_eV": 3.68, "least_direct_gap_at": "near k = (0.33, 0.5, −0.42)", "band_gap_with_spin_orbit_eV": 3.66, "least_direct_gap_with_spin_orbit_eV": 3.68}, "structure": {"cell": {"a": 8.072, "b": 5.232, "c": 8.676, "beta": 98.02}, "sites": [["Cs", "2a", 0, 0, 0], ["Ir", "2c", 0, 0, 0.5], ["S", "4i", 0.3824, 0, 0.6773], ["O", "4i", 0.2552, 0, 0.5368], ["O", "4i", 0.3191, 0, 0.8253], ["O", "8j", 0.0078, 0.2684, 0.3285]], "relaxed_in": "r²SCAN", "starting_structure": "a calculated one, made by putting other elements into a structure from the Materials Project or the Crystallography Open Database and relaxing it with the learned potential PET-OMat"}, "ground_state": {"method": "r²SCAN", "program": "dft", "energy_above_hull_meV_per_atom": 0, "band_gap_eV": 2.2, "band_gap_with_spin_orbit_eV": 2.17, "magnetic_order": "none"}, "run_times": {"this_property": ["HSE06 single point with band energies, 2 runs (12 atoms): 8 s (24 k-points, bands at 4 k-points) and 15 s (64 k-points, bands at 5 k-points) on 16 vCPUs (AMD EPYC).", "HSE06+SOC single point with band energies (12 atoms, 24 k-points, bands at 4 k-points): 56 s on 16 vCPUs (AMD EPYC).", "Together these used 21 vCPU-minutes."]}}